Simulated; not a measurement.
{"formula": "NaCuZrS3", "space_group": "Cmcm", "property": "infrared spectrum", "method": {"name": "r²SCAN, from the harmonic vibrations at Γ and the Born charges", "program": "dft", "known_error": "In our tests of r²SCAN on 200 measured infrared and Raman lines of 41 crystals, half of the frequencies were within 1.6% and nine in ten within 7%, soft ones worst, but no intensity was compared with a measurement."}, "notes": ["By symmetry, the optical modes are 5Ag + 4B1g + B2g + 5B3g, seen in Raman spectra alone; 6B1u + 6B2u + 4B3u, seen in infrared spectra alone; and 2Au, seen in neither.", "Only a few kinds of bond are examined in naming a mode's motion, so it may also stretch others.", "The lines are at their harmonic, transverse frequencies. Stability away from Γ wasn't calculated. Intensities are areas, averaged over directions and for a mole of the formula as it's written. A relative one has the largest as 100, and is null where symmetry forbids the line. Brackets give the direction of the field that is absorbed. Only the main shares of the kinetic energy are given.", "The remaining notes are on the crystal's structure and ground state.", "r²SCAN puts Cu's and Ag's filled d levels too high, so such a compound's gap is typically 0.6 to 1.1 eV too narrow, and can close."], "structure": {"cell": {"a": 3.704, "b": 12.969, "c": 9.782}, "sites": [["Na", "4c", 0, 0.2501, 0.25], ["Cu", "4c", 0, 0.5302, 0.25], ["Zr", "4a", 0, 0, 0], ["S", "4c", 0, 0.9229, 0.25], ["S", "8f", 0, 0.3693, 0.5604]], "relaxed_in": "r²SCAN", "starting_structure": "a calculated one from the Materials Project"}, "values": {"infrared_active_lines": 16, "strongest_line_cm-1": 147, "its_intensity_km_per_mol": 1496, "total_intensity_km_per_mol": 3477, "highest_polar_longitudinal_frequency_cm-1": 341, "lines": [{"frequency_cm-1": 56, "symmetry": "B1u (∥ c)", "relative_intensity": 0, "raman_active": false, "kinetic_energy": "Na 57%, Zr 35%"}, {"frequency_cm-1": 71, "symmetry": "Au", "relative_intensity": null, "raman_active": false, "kinetic_energy": "Zr 80%, S 20%"}, {"frequency_cm-1": 78, "symmetry": "B1u (∥ c)", "relative_intensity": 43, "raman_active": false, "kinetic_energy": "Zr 37%, Na 29%, S 18%"}, {"frequency_cm-1": 79, "symmetry": "Ag", "relative_intensity": null, "raman_active": true, "kinetic_energy": "Cu 63%, S 27%"}, {"frequency_cm-1": 81, "symmetry": "B1g", "relative_intensity": null, "raman_active": true, "kinetic_energy": "Cu 70%, Na 17%"}, {"frequency_cm-1": 84, "symmetry": "B3u (∥ a)", "relative_intensity": 6, "raman_active": false, "kinetic_energy": "Cu 52%, Zr 37%"}, {"frequency_cm-1": 90, "symmetry": "B3g", "relative_intensity": null, "raman_active": true, "kinetic_energy": "Na 97%"}, {"frequency_cm-1": 102, "symmetry": "B1u (∥ c)", "relative_intensity": 9, "raman_active": false, "kinetic_energy": "Zr 46%, S 33%, Cu 15%"}, {"frequency_cm-1": 112, "symmetry": "B3u (∥ a)", "relative_intensity": 2, "raman_active": false, "kinetic_energy": "Na 76%"}, {"frequency_cm-1": 114, "symmetry": "B1g", "relative_intensity": null, "raman_active": true, "kinetic_energy": "Na 81%, Cu 17%"}, {"frequency_cm-1": 116, "symmetry": "B2u (∥ b)", "relative_intensity": 0, "raman_active": false, "kinetic_energy": "Cu 52%, Zr 25%, S 21%"}, {"frequency_cm-1": 123, "symmetry": "B3g", "relative_intensity": null, "raman_active": true, "kinetic_energy": "Cu 76%, S 22%"}, {"frequency_cm-1": 139, "symmetry": "Au", "relative_intensity": null, "raman_active": false, "kinetic_energy": "S 80%, Zr 20%"}, {"frequency_cm-1": 141, "symmetry": "Ag", "relative_intensity": null, "raman_active": true, "kinetic_energy": "Na 90%"}, {"frequency_cm-1": 143, "symmetry": "B2u (∥ b)", "relative_intensity": 12, "raman_active": false, "kinetic_energy": "Na 85%"}, {"frequency_cm-1": 147, "symmetry": "B3u (∥ a)", "relative_intensity": 100, "raman_active": false, "kinetic_energy": "S 66%, Zr 22%"}, {"frequency_cm-1": 178, "symmetry": "B2u (∥ b)", "relative_intensity": 0, "raman_active": false, "kinetic_energy": "Zr 80%"}, {"frequency_cm-1": 191, "symmetry": "B1u (∥ c)", "relative_intensity": 44, "raman_active": false, "kinetic_energy": "S 66%, Cu 29%"}, {"frequency_cm-1": 228, "symmetry": "B2g", "relative_intensity": null, "raman_active": true, "kinetic_energy": "S 100%"}, {"frequency_cm-1": 229, "symmetry": "B1g", "relative_intensity": null, "raman_active": true, "kinetic_energy": "S 97%"}, {"frequency_cm-1": 249, "symmetry": "B3g", "relative_intensity": null, "raman_active": true, "kinetic_energy": "S 90%"}, {"frequency_cm-1": 258, "symmetry": "Ag", "relative_intensity": null, "raman_active": true, "kinetic_energy": "S 72%, Cu 28%", "motion": "stretches Cu–S"}, {"frequency_cm-1": 263, "symmetry": "B3u (∥ a)", "relative_intensity": 1, "raman_active": false, "kinetic_energy": "S 87%", "motion": "stretches Cu–S"}, {"frequency_cm-1": 264, "symmetry": "B1u (∥ c)", "relative_intensity": 0, "raman_active": false, "kinetic_energy": "S 64%, Zr 33%"}, {"frequency_cm-1": 264, "symmetry": "B1g", "relative_intensity": null, "raman_active": true, "kinetic_energy": "S 89%", "motion": "stretches Cu–S"}, {"frequency_cm-1": 282, "symmetry": "B2u (∥ b)", "relative_intensity": 1, "raman_active": false, "kinetic_energy": "S 83%", "motion": "stretches Cu–S"}, {"frequency_cm-1": 284, "symmetry": "Ag", "relative_intensity": null, "raman_active": true, "kinetic_energy": "S 99%"}, {"frequency_cm-1": 289, "symmetry": "B2u (∥ b)", "relative_intensity": 2, "raman_active": false, "kinetic_energy": "S 73%, Zr 23%"}, {"frequency_cm-1": 297, "symmetry": "B3g", "relative_intensity": null, "raman_active": true, "kinetic_energy": "S 93%"}, {"frequency_cm-1": 311, "symmetry": "B1u (∥ c)", "relative_intensity": 3, "raman_active": false, "kinetic_energy": "S 75%", "motion": "stretches Cu–S"}, {"frequency_cm-1": 314, "symmetry": "B2u (∥ b)", "relative_intensity": 10, "raman_active": false, "kinetic_energy": "S 67%, Zr 25%"}, {"frequency_cm-1": 330, "symmetry": "Ag", "relative_intensity": null, "raman_active": true, "kinetic_energy": "S 98%"}, {"frequency_cm-1": 331, "symmetry": "B3g", "relative_intensity": null, "raman_active": true, "kinetic_energy": "S 93%"}]}, "ground_state": {"method": "r²SCAN", "program": "dft", "energy_above_hull_meV_per_atom": 0, "magnetic_order": "none"}, "notes_on_the_results": {"notes": ["The Born charges, as means over directions and each element's atoms, are 1.41 for Na, −0.16 for Cu, 5.80 for Zr and −2.35 for S. A line's dipole needn't follow from the mean Born charges, since their principal values run from 1.15 to 1.81 for Na, from −0.63 to 0.20 for Cu, from 2.20 to 7.79 for Zr and from −4.45 to −1.04 for S."]}, "run_times": {"this_property": ["r²SCAN DFPT Γ-point phonons, permittivity and Born charges with their ground state (12 atoms, 120 k-points, 675-point k-mesh for the density and further k-points of its own for the field's response): 2.2 min on 16 vCPUs (AMD EPYC)."]}}